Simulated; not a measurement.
{"formula": "Ag2Au8Zn3", "space_group": "Cmmm", "property": "Mössbauer parameters", "of": {"nucleus": "197Au"}, "method": {"name": "r²SCAN", "program": "dft", "known_error": "Those of linear gold(I) were 11 to 38% too small, and those of square-planar gold(III) up to 1.9 mm/s off, most of all where the measured one is near zero."}, "notes": ["Spin–orbit coupling is left out, which can move the gradients at and beside Au. In our tests it moved some heavy elements' by next to nothing, and Bi's in Bi₂Se₃ by over half.", "Where the asymmetry is near 1, the signs and Vzz's axis say little."], "caution": "The crystal's structure or ground state is in some doubt; see the notes after the results.", "structure": {"cell": {"a": 7.189, "b": 14.621, "c": 4.471}, "sites": [["Ag", "4i", 0, 0.234, 0], ["Au", "4j", 0, 0.1188, 0.5], ["Au", "4j", 0, 0.3477, 0.5], ["Au", "8p", 0.2118, 0.397, 0], ["Zn", "2a", 0, 0, 0], ["Zn", "4h", 0.2886, 0, 0.5]], "relaxed_in": "r²SCAN", "starting_structure": "a calculated one from the Alexandria database"}, "values": {"sites": {"Au1": {"isomer_shift_mm_per_s": null, "quadrupole_splitting_mm_per_s": -1.43, "Vzz_1e21_V_per_m2": -11.9, "asymmetry": 0.93, "Vzz_axis": "along c"}, "Au2": {"isomer_shift_mm_per_s": null, "quadrupole_splitting_mm_per_s": -2.31, "Vzz_1e21_V_per_m2": -21.6, "asymmetry": 0.24, "Vzz_axis": "along c"}, "Au3": {"isomer_shift_mm_per_s": null, "quadrupole_splitting_mm_per_s": -1.29, "Vzz_1e21_V_per_m2": -10.7, "asymmetry": 0.95, "Vzz_axis": "towards a neighbouring Zn"}}}, "ground_state": {"method": "r²SCAN", "program": "dft", "energy_above_hull_meV_per_atom": 89, "magnetic_order": "none"}, "notes_on_the_results": {"notes": ["The parameters are for atoms at rest. Velocities are for the γ ray of 77.3 keV. The splitting has the sign of eQVzz, for the ground level's tabulated quadrupole moment Q of +547 mb (Stone, IAEA, INDC(NDS)-0833, 2021). A site's number counts its element's sites in the structure's order.", "At Au1 the isomer shift comes out as +1.54 mm/s.", "At Au2 the isomer shift comes out as +1.68 mm/s.", "At Au3 the isomer shift comes out as +1.44 mm/s.", "By Löwdin's projections in the DFT code, Au1's d orbitals hold 9.81 electrons, and dxy + dx²−y² − (dxz + dyz)/2 − dz² is +0.02, with z along the axis of Vzz; Au2's d orbitals hold 9.79 electrons, and dxy + dx²−y² − (dxz + dyz)/2 − dz² is +0.03, with z along the axis of Vzz; Au3's d orbitals hold 9.78 electrons, and dxy + dx²−y² − (dxz + dyz)/2 − dz² is +0.03, with z along the axis of Vzz. These counts move charge from anions to cations, so they compare only between sites with like neighbours, and to about 0.03 electron. A positive imbalance makes Vzz more positive, but uneven p orbitals, which aren't counted, often outweigh it.", "The isomer shift is against a source in Pt, from the density at the nucleus by a straight line that is fitted to the measured shifts of 12 sites. It misses those by nearly a fifth of their range, so the shift isn't given as a value.", "The remaining notes are on the crystal's structure and ground state.", "Started from a learned potential's guess instead, DFT relaxes the crystal into another form, with space group Cmmm and 18.57 Å³ per atom, which is 5 meV per atom lower, and which the energy above the hull doesn't count."]}, "run_times": {"this_property": ["r²SCAN single point with electric field gradients (13 atoms, 840 k-points): 2.1 min on 4 vCPUs (Intel Xeon).", "r²SCAN single point with electric field gradients on a coarser k-mesh as a check (13 atoms, 384 k-points): 94 s on 4 vCPUs (Intel Xeon).", "r²SCAN single point (13 atoms, 384 k-points): 26 s on 16 vCPUs (Intel Xeon).", "Together these used 22 vCPU-minutes."]}}